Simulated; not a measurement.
{"formula": "TeS7Cl2", "space_group": "Pnma", "property": "Bader charges", "method": {"name": "r²SCAN+rVV10, with Bader's analysis of the density", "program": "our DFT code", "known_error": "In our tests on over 100 crystals, our DFT code's and VASP's mean charges of an element differed by 0.01 e in the median, and by about 0.3 e at most, in perchlorates, where our DFT code's match a calculation with all the electrons."}, "notes": ["Sites are numbered by element in the order of the structure's list, and are given only where an element's atoms differ by 0.05 e or more.", "A Bader charge is not an oxidation state: in a salt it's usually smaller, and in an alloy it also counts how the atoms share the space.", "Our own script averages the atoms' charges, and gives any maximum of the density on a bond between two like atoms of a non-metal or metalloid to those atoms.", "The values leave out spin–orbit coupling.", "The remaining notes are on the crystal's structure and ground state.", "In a crystal of molecules, the gap in r²SCAN+rVV10 was typically 35 to 45% narrower than by G₀W₀ in our tests."], "caution": "The crystal's structure or ground state is in some doubt; see the notes after the results.", "structure": {"cell": {"a": 8.918, "b": 8.81, "c": 13.397}, "sites": [["Te", "4c", 0.1759, 0.25, 0.0961], ["S", "4c", 0.2459, 0.25, 0.7322], ["S", "8d", 0.1399, 0.564, 0.2845], ["S", "8d", 0.1757, 0.534, 0.5289], ["S", "8d", 0.2379, 0.5375, 0.8986], ["Cl", "4c", 0.0051, 0.25, 0.9555], ["Cl", "4c", 0.4051, 0.25, 0.2092]], "relaxed_in": "r²SCAN+rVV10", "starting_structure": "a calculated one from the Materials Project"}, "values": {"mean_charges_e": {"Te": 1.3, "S": -0.03, "Cl": -0.54}, "charges_of_unlike_sites_e": {"S1": 0.04, "S2": -0.01, "S3": -0.19, "S4": 0.07, "Cl1": -0.51, "Cl2": -0.57}, "mean_basin_volumes_Å3": {"Te": 24.6, "S": 25.3, "Cl": 29.2}}, "ground_state": {"method": "r²SCAN+rVV10", "program": "our DFT code", "energy_above_hull_meV_per_atom": 0, "magnetic_order": "none"}, "notes_on_the_results": {"notes": ["The remaining notes are on the crystal's structure and ground state.", "Learned potentials relaxed some other structures of this formula and put them higher, and DFT didn't calculate them, so one may still be lower."]}, "run_times": {"this_property": ["Our DFT code, r²SCAN+rVV10 single point with Bader charges (40 atoms, 36 k-points): 26 s on 16 vCPUs (AMD EPYC)."]}}